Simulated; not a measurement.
{"formula": "Re3Ge7", "space_group": "Cmcm", "property": "optical response and colour of a metal", "method": {"name": "r²SCAN", "program": "dft", "known_error": "In our tests on 21 metals, its reflectance near 633 nm missed the measured one by 4 percentage points in the median, but by 19 to 28 in copper, TiN and AuAl₂, and in an earlier test by 38 in VN."}, "notes": ["The spectrum is that of independent particles, without local fields or spin–orbit coupling. The free electrons' damping isn't calculated, but taken as 0.1 eV. The transitions between bands are smeared by 0.1 eV, and their lifetimes, which would smooth peaks and dips, are left out.", "A reflectance is a flat surface's at normal incidence, and the colour is that of its mirror reflection in daylight. They and ε are means over polarisations. The film is free-standing and has that mean ε, and the sunlight is AM1.5G. The sphere is far smaller than the wavelength, and a value for a range is a mean over photon energy.", "The lowest plasmon is taken as the first energy at which ε₁ rises through zero with an ε₂ under 2, or under 5 if that zero is sharp. The strongest peak of energy loss can lie far higher. Over 8 eV ε₁ often grazes zero, so the plasmon can be many eV wide, and another zero could have counted. Its energy hasn't been tested against measurement."], "structure": {"cell": {"a": 3.251, "b": 9.022, "c": 22}, "sites": [["Re", "4c", 0, 0.0173, 0.25], ["Re", "8f", 0, 0.4264, 0.5594], ["Ge", "4c", 0, 0.734, 0.25], ["Ge", "8f", 0, 0.1455, 0.5312], ["Ge", "8f", 0, 0.1747, 0.1364], ["Ge", "8f", 0, 0.4399, 0.1622]], "relaxed_in": "r²SCAN", "starting_structure": "a calculated one from the Materials Project"}, "values": {"unscreened_plasma_energy_of_free_electrons_eV": 1.37, "least_unscreened_plasma_energy_over_polarisations_eV": 1.0, "polarisation_of_plasmon_and_onset": "along a", "lowest_plasmon_eV": 20.45, "interband_onset_eV": 0.39, "reflectance_percent": {"450 nm": 50, "550 nm": 47, "633 nm": 48, "650 nm": 48}, "permittivity_at_633_nm": {"ε1": 22, "ε2": 16}, "interband_ε2": {"0.5 eV": 4.1, "0.75 eV": 4.3, "1 eV": 4.8, "1.25 eV": 8.1, "1.5 eV": 11, "2 eV": 15, "3 eV": 21, "5 eV": 23}, "colour_CIELAB": {"L*": 74, "a*": 1, "b*": -3, "C*": 3}, "sunlight_absorbed_by_an_opaque_piece_percent": 53, "daylight_through_a_10_nm_film_percent": 22, "width_of_hyperbolic_range_eV": 0.03, "absorption_of_a_small_sphere_in_water_um2_per_um3": {"400 to 700 nm": 4.9, "700 to 1350 nm": 1.3}, "mean_interband_ε2_from_800_to_2500_nm": 6.4}, "ground_state": {"method": "r²SCAN", "program": "dft", "energy_above_hull_meV_per_atom": 31, "magnetic_order": "none"}, "notes_on_the_results": {"notes": ["The free electrons' plasma energy is 1.37 eV (1.9 along a, 1.1 along b and 1.0 along c). The plasmon is given for light polarised along a, where the crystal conducts best. That polarisation's ε₁ first rises through zero at 0.41 eV, but with an ε₂ of 5.9 that is too damped to count as a plasmon. The lowest zero that is sharp, or has little loss, is the plasmon at 20.45 eV.", "Up to 8 eV, the mean ε₂ of the transitions between bands has a local peak of 24 at 4.0 eV. For light polarised along a, the ε₂ of the transitions between bands first reaches 1 at 0.39 eV. A clear window, in which it stays under 1 just above the plasmon, is looked for only where the plasmon lies under 5 eV.", "At 633 nm, by axis, ε is 21 + 5.9i along a, 25 + 16i along b and 20 + 25i along c. Depending on the polarisation, it reflects 42% along a, 49% along b and 52% along c, a contrast of 10 points.", "The absorption of a small sphere of it in water has no strong, clear peak between 0.5 and 5 eV, but rises to 23 μm² per μm³ by 5 eV. The sphere's plasmon needs ε₁ near −3.5 and a small ε₂.", "From 0.3 eV, the lowest energy that is looked at, to 0.40 eV, ε₁ is negative for one polarisation and positive for another, and that is the widest of several such stretches. But to count as hyperbolic it has to be larger in size than ε₂ in both, and no such range is 0.05 eV wide. Within that stretch it comes nearest at 0.30 eV, where ε is −15 + 12i along a, 17 + 4.6i along b and 22 + 5.5i along c."]}, "run_times": {"this_property": ["r²SCAN single point with independent-particle optics (20 atoms, 216 k-points, 108-point k-mesh for the optics, 271 bands, k·p interpolation between the k-points): 1.9 min on 16 vCPUs (AMD EPYC)."]}}